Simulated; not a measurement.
{"formula": "Ag3AuSeS", "space_group": "I2_13", "property": "point defect", "of": {"defect": "Se vacancy"}, "method": {"name": "HSE06 supercell at one k-point, with the atoms held where r²SCAN left them after a search in PBEsol, and corrected for its size", "program": "VASP 6.6.1, with our DFT code for the band gap and the permittivities, and pydefect 0.10.1 for the correction", "known_error": "Seven anion vacancies' levels were 0.5 eV from measured ones on average."}, "notes": ["Charges from +2 to −2 were calculated, in a supercell of 48 atoms whose images lie 9.9 Å apart. There, at one mean-value k-point, away from Γ, VASP relaxed 14 defect structures with PBEsol, and then, with r²SCAN, the best at each charge that the defect held. A relaxation stops, often at its first step in the second functional, once it is predicted to gain under 4 meV more in the first or 8 meV in the second, and that gain is counted. One that runs out of steps may have up to 50 meV left. The size correction (after Kumagai and Oba) uses a static permittivity of 21, from our DFT code's perturbation theory with r²SCAN. That functional gives this crystal a direct gap of only 0.49 eV, so the permittivity is a rough one, from a coarse k-mesh that avoids the points of high symmetry.", "Only the nearest neighbours are listed, so longer bonds may be left out.", "The remaining notes are on the crystal's structure and ground state.", "r²SCAN puts Cu's and Ag's filled d levels too high, so such a compound's gap is typically 0.6 to 1.1 eV too narrow, and can close."], "values": {"host_band_gap_eV": 1.0, "stable_charges": [0], "transition_levels": []}, "structure": {"cell": {"a": 9.905}, "sites": [["Ag", "12b", 0.3694, 0, 0.25], ["Ag", "12b", 0.8633, 0, 0.25], ["Au", "8a", 0.1245, 0.1245, 0.1245], ["Se", "8a", 0.4808, 0.4808, 0.4808], ["S", "8a", 0.2622, 0.2622, 0.2622]], "relaxed_in": "r²SCAN", "starting_structure": "a calculated one from the Materials Project"}, "ground_state": {"method": "r²SCAN", "program": "our DFT code", "energy_above_hull_meV_per_atom": 5, "magnetic_order": "none"}, "notes_on_the_results": {"notes": ["VASP then ran HSE06 on two of the defect's structures and on the perfect cell, with the atoms held. Those are the states that were stable in r²SCAN or might become so, and the hybrid hasn't tested any other charge. The valence-band top is the perfect cell's highest level, moved by r²SCAN's step from its k-point to the true top, and the gap of 1.0 eV is HSE06's by our DFT code. These values leave out spin–orbit coupling, which widens the ground state's gap by 0.02 eV.", "The defect is neutral at every Fermi level, with no level found in the gap. No positive state was found to be stable in the gap. No negative state was found to be stable in the gap (though the crossing (0/−1) lies only 0.32 eV inside the conduction band).", "Counting from the valence-band top, the study from r²SCAN's energies, in the same gap, has no level in the gap.", "At a charge of 0, one Au atom nearby moves 1.6 Å towards the site, and then has 9 Ag at 2.84 to 3.03 Å."]}, "run_times": {"this_property": ["Our DFT code, HSE06 single point with band energies (24 atoms, 32 k-points, bands at 1 k-point): 2.5 min on 32 vCPUs (Intel Xeon).", "Our DFT code, r²SCAN single point with band energies (24 atoms, 32 k-points, bands at 4 k-points): 40 s on 4 vCPUs (Intel Xeon).", "Our DFT code, r²SCAN DFPT permittivity and Born charges with their ground state (24 atoms, 3×3×3 k-mesh): 20 min on 16 vCPUs (Intel Xeon).", "Our DFT code, r²SCAN DFPT Γ-point phonons with their ground state (24 atoms, 3×3×3 k-mesh): 68 min on 16 vCPUs (AMD EPYC).", "pydefect, finite-size charge corrections, 15 runs: 2 s each on 4 vCPUs, summing to 30 s.", "Its runs, timed or not, include those on the perfect crystal, and the semilocal search for the defect's structures."]}}